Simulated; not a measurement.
{"formula": "Cs3NaAg2F9", "space_group": "P-3m1", "property": "Bader charges", "method": {"name": "r²SCAN, with Bader's analysis of the density", "program": "our DFT code", "known_error": "In our tests on over 100 crystals, our DFT code's and VASP's mean charges of an element differed by 0.01 e in the median, and by about 0.3 e at most, in perchlorates, where our DFT code's match a calculation with all the electrons."}, "notes": ["Sites are numbered by element in the order of the structure's list, and are given only where an element's atoms differ by 0.05 e or more.", "A range is over the atoms of one site, which the magnetic order or its distortion makes unlike.", "A Bader charge is not an oxidation state: in a salt it's usually smaller, and in an alloy it also counts how the atoms share the space.", "Our own script averages the atoms' charges, and gives any maximum of the density on a bond between two like atoms of a non-metal or metalloid to those atoms.", "The remaining notes are on the crystal's structure and ground state.", "r²SCAN can choose the wrong magnetic order, or give one to a crystal that really has none."], "caution": "The crystal's structure or ground state is in some doubt; see the notes after the results.", "structure": {"cell": {"a": 6.242, "c": 7.651}, "sites": [["Cs", "1a", 0, 0, 0], ["Cs", "2d", "1/3", "2/3", 0.3447], ["Na", "1b", 0, 0, 0.5], ["Ag", "2d", "1/3", "2/3", 0.8397], ["F", "3e", 0.5, 0, 0], ["F", "6i", 0.1725, 0.8275, 0.6806]], "relaxed_in": "r²SCAN", "starting_structure": "a calculated one from the Alexandria database"}, "values": {"mean_charges_e": {"Cs": 0.92, "Na": 0.91, "Ag": 1.39, "F": -0.72}, "charges_of_unlike_sites_e": {"F1": -0.68, "F2": {"from": -0.77, "to": -0.71}}, "mean_basin_volumes_Å3": {"Cs": 31.0, "Na": 8.2, "Ag": 13.3, "F": 14.5}}, "ground_state": {"method": "r²SCAN", "program": "our DFT code", "energy_above_hull_meV_per_atom": 16, "magnetic_order": "antiferromagnetic"}, "notes_on_the_results": {"notes": ["The remaining notes are on the crystal's structure and ground state.", "In its magnetic order, a distortion strains the crystal by up to 1.6% and shifts atoms by up to 0.06 Å, which is averaged out in the structure that is given.", "Without a U, the gap in r²SCAN of a compound with moments on an open d shell can be several times too narrow."]}, "run_times": {"this_property": ["Our DFT code, r²SCAN single point with Bader charges (30 atoms, 72 k-points, spin-polarised): 1.7 min on 16 vCPUs (Intel Xeon)."]}}